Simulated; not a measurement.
{"formula": "MnAl5", "space_group": "P6_322", "property": "a calculation that gave no result", "of": {"calculation": "magnetocrystalline anisotropy", "settings": {"functional": "r2SCAN", "self-consistent": false}}, "method": {"name": "magnetocrystalline anisotropy, for the crystal as relaxed in r²SCAN", "program": "dft"}, "notes": ["The remaining notes are on the crystal's structure and ground state.", "r²SCAN can give a metal moments that are too large, or that the real one lacks, and can choose the wrong order."], "caution": "The crystal's structure or ground state is in some doubt; see the notes after the results.", "structure": {"cell": {"a": 4.81, "c": 8.942}, "sites": [["Mn", "2c", "1/3", "2/3", 0.25], ["Al", "2b", 0, 0, 0.25], ["Al", "2d", "1/3", "2/3", 0.75], ["Al", "6g", 0.6592, 0, 0]], "relaxed_in": "r²SCAN", "starting_structure": "a calculated one from the Open Quantum Materials Database"}, "ground_state": {"method": "r²SCAN", "program": "dft", "energy_above_hull_meV_per_atom": 43, "magnetic_order": "antiferromagnetic"}, "notes_on_the_results": {"notes": ["The anisotropy is not settled, since the spins' response to spin–orbit coupling comes out unstable. An unstable response may be the method's fault, or the calculated collinear order may be no minimum.", "The remaining notes are on the crystal's structure and ground state.", "In its magnetic order, a distortion strains the crystal by up to 0.8% and shifts atoms by up to 0.01 Å, which is averaged out in the structure that is given."]}, "run_times": {"this_calculation": ["r²SCAN single point with force-theorem magnetic anisotropy, stopped by an error, 3 runs (24 atoms, 108 k-points, spin-polarised): 74 s to 3.2 min each on 16 vCPUs (AMD EPYC), summing to 6.3 min."]}}